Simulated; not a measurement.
{"material": "amorphous Mg₀.₇Al₀.₃O₁.₁₅ on monolayer MoS₂", "family": "amorphous insulators on monolayer channels", "design": {"channel": "MoS2", "host": "Mg", "guest": "Al", "share": 0.3, "nitrogen": 0}, "what": "one cell of amorphous Mg₀.₇Al₀.₃O₁.₁₅", "formula": "Al18Mg42O69", "method": "Quenched from the melt with the learned potential PET-MAD, which also gave the vibrations, and relaxed with its cell in r²SCAN (our DFT code). The gap with vibrations is from one snapshot, so its difference from the gap at rest is noisy. A gap is at Γ. It passes over one filled level for every 20 anions, and up to as many empty ones that are spread over fewer than ten atoms. The optical permittivity is from r²SCAN in VASP.", "check_against_measurements": {"summary": "This method failed its check, against 20 barriers for holes by photoemission on MoS₂ and WS₂ of one or more layers. A change of insulator was 1.31 eV off (root mean square), where 0.5 was allowed and predicting no change gives 1.28. The values were 1.0 eV off, and the worst, one each of TiO₂ and ZnO, 2.5 eV. Three changes of channel on silica were 0.95 eV off, against 0.57. Six conduction edges by internal photoemission were from 0.4 eV too low to 1.4 eV too high. These figures are from before hydrogen was tethered to the anions in the melt. The channel's gap, which the barrier for electrons subtracts, is unchecked, as are the density, the permittivity and the bonds.", "properties": {}}, "caveats": ["By our own rule, a cell is partly crystallised if its cations' strongest Bragg peak is over half a perfect crystal's. Glassy ones have 0.15 to 0.4 of it, and some lie between.", "The hybrid's gaps of these glasses can miss those of real films by about 2 eV either way. Silica's is 9.9 eV against a measured 8.9 (Afanas'ev and Stesmans, 2000)."], "quench_ps": 15.0, "partly_crystallised": false, "density_g_cm3": 2.893, "optical_permittivity_zz": 2.737, "gap_ev": {"r2scan": 3.646, "hse06": 4.65, "dielectric_dependent_pbe0": 6.488, "dielectric_dependent_pbe0_with_vibrations": 6.457}, "cations": {"Al": {"anions_around": 4.111, "median_bond_angstrom": 1.776}, "Mg": {"anions_around": 4.667, "median_bond_angstrom": 2.026}}, "largest_force_left_ev_angstrom": 0.062, "structure_from_learned_potential": {"lattice_angstrom": [[11.436, 0.0, 0.0], [0.0, 11.436, 0.0], [0.0, 0.0, 11.436]], "sites_fractional": [["O", 0.3293, 0.1908, 0.3695], ["Mg", 0.3278, 0.5886, 0.3705], ["Mg", 0.3883, 0.473, 0.6245], ["O", 0.8394, 0.0549, 0.1196], ["O", 0.1654, 0.4462, 0.1446], ["Al", 0.8883, 0.3378, 0.4025], ["Mg", 0.7892, 0.1289, 0.4597], ["Al", 0.9931, 0.0997, 0.133], ["O", 0.4316, 0.5291, 0.7922], ["O", 0.2901, 0.7218, 0.8114], ["Mg", 0.868, 0.8703, 0.4981], ["Al", 0.0242, 0.1303, 0.5573], ["Mg", 0.7437, 0.7361, 0.7173], ["O", 0.3092, 0.8963, 0.6138], ["O", 0.9915, 0.2464, 0.0919], ["O", 0.7474, 0.3801, 0.6916], ["O", 0.9531, 0.8512, 0.8501], ["Mg", 0.7609, 0.9682, 0.2447], ["Mg", 0.4124, 0.7028, 0.0871], ["O", 0.658, 0.0587, 0.3509], ["Al", 0.072, 0.4618, 0.2675], ["O", 0.4466, 0.8366, 0.9354], ["O", 0.6239, 0.8699, 0.1998], ["O", 0.9267, 0.7058, 0.482], ["O", 0.2045, 0.4318, 0.7716], ["Mg", 0.5943, 0.2874, 0.6379], ["Mg", 0.9002, 0.9485, 0.9825], ["O", 0.8365, 0.068, 0.8438], ["Mg", 0.0372, 0.5026, 0.797], ["Mg", 0.6972, 0.0369, 0.7233], ["O", 0.1521, 0.5567, 0.3685], ["O", 0.8094, 0.566, 0.0105], ["O", 0.2051, 0.9315, 0.8527], ["Mg", 0.0477, 0.969, 0.3654], ["Mg", 0.9209, 0.3464, 0.6569], ["O", 0.8932, 0.6425, 0.7528], ["Mg", 0.5167, 0.9545, 0.3026], ["O", 0.3462, 0.9668, 0.2637], ["O", 0.8007, 0.8994, 0.6628], ["Al", 0.1704, 0.2807, 0.7591], ["Mg", 0.0685, 0.7049, 0.3663], ["O", 0.946, 0.3611, 0.825], ["Mg", 0.2697, 0.7302, 0.632], ["Mg", 0.2731, 0.2017, 0.5406], ["O", 0.5139, 0.0051, 0.7334], ["O", 0.1295, 0.2328, 0.8963], ["O", 0.0309, 0.6894, 0.1927], ["Mg", 0.6441, 0.2095, 0.27], ["Mg", 0.1011, 0.7754, 0.8104], ["Mg", 0.6102, 0.7061, 0.2425], ["O", 0.677, 0.14, 0.5908], ["Al", 0.4882, 0.4106, 0.8712], ["Mg", 0.1981, 0.0818, 0.948], ["Al", 0.3957, 0.3254, 0.388], ["O", 0.0403, 0.0372, 0.0033], ["Al", 0.9756, 0.6446, 0.6193], ["O", 0.7146, 0.6331, 0.5859], ["O", 0.9293, 0.0252, 0.4753], ["Mg", 0.2504, 0.1142, 0.2436], ["O", 0.8099, 0.2427, 0.3095], ["O", 0.1011, 0.2663, 0.6191], ["O", 0.2653, 0.1815, 0.0904], ["O", 0.4439, 0.1901, 0.5971], ["Mg", 0.1449, 0.2994, 0.0549], ["O", 0.1016, 0.7287, 0.6468], ["Mg", 0.9072, 0.6926, 0.9235], ["O", 0.5068, 0.2813, 0.7922], ["Al", 0.9142, 0.9641, 0.7546], ["Al", 0.2747, 0.8342, 0.2317], ["O", 0.0097, 0.4948, 0.6137], ["Mg", 0.5429, 0.1208, 0.4789], ["Al", 0.2911, 0.8312, 0.9251], ["O", 0.6412, 0.9786, 0.9428], ["O", 0.0387, 0.3594, 0.3779], ["Mg", 0.6189, 0.3477, 0.0569], ["O", 0.0799, 0.6297, 0.9148], ["O", 0.5828, 0.1858, 0.113], ["O", 0.0254, 0.0432, 0.6902], ["O", 0.7854, 0.4501, 0.4507], ["O", 0.4067, 0.0922, 0.9058], ["O", 0.8385, 0.8055, 0.057], ["O", 0.7887, 0.6602, 0.2461], ["O", 0.3145, 0.5822, 0.0265], ["O", 0.904, 0.2404, 0.5259], ["O", 0.6281, 0.4605, 0.9155], ["Mg", 0.3426, 0.45, 0.1301], ["Mg", 0.2719, 0.5588, 0.864], ["O", 0.0855, 0.0734, 0.2473], ["Mg", 0.7144, 0.1185, 0.011], ["Mg", 0.1312, 0.4215, 0.5105], ["Mg", 0.9547, 0.2093, 0.9159], ["O", 0.254, 0.807, 0.0757], ["O", 0.5284, 0.7757, 0.6575], ["O", 0.3759, 0.7174, 0.256], ["Mg", 0.1486, 0.6273, 0.0758], ["Mg", 0.4255, 0.1947, 0.0419], ["O", 0.5488, 0.2869, 0.3883], ["O", 0.1631, 0.0631, 0.5044], ["O", 0.5559, 0.4545, 0.5714], ["O", 0.3043, 0.3772, 0.5076], ["O", 0.6019, 0.619, 0.3817], ["Mg", 0.7799, 0.6244, 0.4197], ["O", 0.6873, 0.4313, 0.1894], ["Mg", 0.2923, 0.9557, 0.445], ["Mg", 0.54, 0.6478, 0.538], ["Al", 0.5014, 0.9739, 0.8891], ["Al", 0.803, 0.5319, 0.163], ["O", 0.7715, 0.2804, 0.9945], ["O", 0.5807, 0.6639, 0.0786], ["Mg", 0.5949, 0.4512, 0.3448], ["O", 0.4752, 0.9577, 0.4718], ["Al", 0.8963, 0.7626, 0.194], ["O", 0.1732, 0.8419, 0.3536], ["Al", 0.4635, 0.907, 0.6163], ["Al", 0.4228, 0.1548, 0.7494], ["Mg", 0.4824, 0.7033, 0.806], ["Al", 0.7076, 0.4806, 0.5861], ["O", 0.2687, 0.1596, 0.7265], ["O", 0.3645, 0.624, 0.5379], ["O", 0.8938, 0.8704, 0.3061], ["O", 0.6569, 0.7129, 0.8659], ["O", 0.4073, 0.4486, 0.2917], ["Al", 0.6641, 0.5994, 0.967], ["O", 0.4423, 0.3657, 0.0134], ["Mg", 0.7834, 0.3932, 0.8634], ["O", 0.9237, 0.4567, 0.2135], ["Mg", 0.6586, 0.8296, 0.0296], ["Mg", 0.8511, 0.306, 0.1526], ["Mg", 0.1932, 0.0017, 0.6892]]}, "structure_after_r2scan": {"lattice_angstrom": [[11.227, 0.167, 0.055], [0.167, 11.744, -0.134], [0.055, -0.134, 11.367]], "sites_fractional": [["O", 0.335, 0.1955, 0.3661], ["Mg", 0.3306, 0.588, 0.3722], ["Mg", 0.3839, 0.4742, 0.6287], ["O", 0.8366, 0.0547, 0.1218], ["O", 0.1659, 0.4418, 0.1466], ["Al", 0.89, 0.3326, 0.402], ["Mg", 0.7939, 0.1278, 0.4516], ["Al", 0.9886, 0.1036, 0.1328], ["O", 0.431, 0.5342, 0.7964], ["O", 0.2847, 0.7263, 0.8176], ["Mg", 0.8701, 0.8698, 0.4964], ["Al", 0.0266, 0.126, 0.5576], ["Mg", 0.7394, 0.7379, 0.7138], ["O", 0.3101, 0.8942, 0.6159], ["O", 0.992, 0.2475, 0.1015], ["O", 0.7502, 0.3762, 0.6857], ["O", 0.9556, 0.8539, 0.8514], ["Mg", 0.7552, 0.962, 0.2359], ["Mg", 0.4024, 0.6975, 0.0889], ["O", 0.6557, 0.0589, 0.3446], ["Al", 0.0725, 0.4593, 0.2717], ["O", 0.4512, 0.8438, 0.925], ["O", 0.6182, 0.8627, 0.2034], ["O", 0.924, 0.7043, 0.4809], ["O", 0.2067, 0.4328, 0.7705], ["Mg", 0.595, 0.2887, 0.6292], ["Mg", 0.8981, 0.949, 0.9855], ["O", 0.8259, 0.0655, 0.8404], ["Mg", 0.0306, 0.503, 0.796], ["Mg", 0.7005, 0.0396, 0.7107], ["O", 0.1516, 0.5541, 0.3699], ["O", 0.8116, 0.5717, 0.0112], ["O", 0.2137, 0.9437, 0.8556], ["Mg", 0.0393, 0.9613, 0.3526], ["Mg", 0.9281, 0.3432, 0.653], ["O", 0.8938, 0.6487, 0.7526], ["Mg", 0.5148, 0.9545, 0.3052], ["O", 0.3423, 0.9634, 0.2735], ["O", 0.803, 0.8973, 0.6605], ["Al", 0.1705, 0.2855, 0.7627], ["Mg", 0.0692, 0.702, 0.3667], ["O", 0.9487, 0.3604, 0.823], ["Mg", 0.2715, 0.7339, 0.633], ["Mg", 0.2753, 0.2042, 0.5403], ["O", 0.5219, 0.0037, 0.7304], ["O", 0.1331, 0.2399, 0.9016], ["O", 0.0305, 0.689, 0.1938], ["Mg", 0.6448, 0.2053, 0.2678], ["Mg", 0.0994, 0.7663, 0.81], ["Mg", 0.5972, 0.704, 0.2453], ["O", 0.6814, 0.1414, 0.5836], ["Al", 0.487, 0.4145, 0.8706], ["Mg", 0.198, 0.0883, 0.9494], ["Al", 0.3984, 0.327, 0.3876], ["O", 0.032, 0.0509, 0.9937], ["Al", 0.9743, 0.643, 0.6168], ["O", 0.7152, 0.6258, 0.588], ["O", 0.9328, 0.0214, 0.4759], ["Mg", 0.25, 0.1118, 0.2484], ["O", 0.8112, 0.2431, 0.3058], ["O", 0.1003, 0.2663, 0.6224], ["O", 0.2668, 0.1763, 0.0945], ["O", 0.4459, 0.1898, 0.5973], ["Mg", 0.1471, 0.2965, 0.0628], ["O", 0.1023, 0.7221, 0.644], ["Mg", 0.9008, 0.6974, 0.9226], ["O", 0.5083, 0.2881, 0.7882], ["Al", 0.9152, 0.9637, 0.7557], ["Al", 0.2747, 0.8346, 0.2348], ["O", 0.0061, 0.4947, 0.6126], ["Mg", 0.5435, 0.1178, 0.4777], ["Al", 0.2938, 0.8408, 0.9262], ["O", 0.6419, 0.9752, 0.957], ["O", 0.0416, 0.3585, 0.3781], ["Mg", 0.6198, 0.3489, 0.0551], ["O", 0.0774, 0.6262, 0.9136], ["O", 0.5858, 0.1937, 0.1101], ["O", 0.0249, 0.0443, 0.6918], ["O", 0.7852, 0.447, 0.4466], ["O", 0.4183, 0.1016, 0.9027], ["O", 0.8373, 0.8085, 0.0596], ["O", 0.785, 0.662, 0.247], ["O", 0.306, 0.5803, 0.0313], ["O", 0.908, 0.2358, 0.5207], ["O", 0.6293, 0.4601, 0.9167], ["Mg", 0.3432, 0.4522, 0.1313], ["Mg", 0.2652, 0.5644, 0.8655], ["O", 0.0847, 0.0652, 0.242], ["Mg", 0.7165, 0.1189, 0.0044], ["Mg", 0.1329, 0.4225, 0.5113], ["Mg", 0.956, 0.2125, 0.9204], ["O", 0.2639, 0.8166, 0.0773], ["O", 0.5304, 0.7734, 0.6576], ["O", 0.3751, 0.716, 0.26], ["Mg", 0.1353, 0.6093, 0.0768], ["Mg", 0.4267, 0.2, 0.042], ["O", 0.5543, 0.2893, 0.3902], ["O", 0.1712, 0.0678, 0.5068], ["O", 0.5549, 0.4553, 0.5723], ["O", 0.3054, 0.3768, 0.5102], ["O", 0.5979, 0.6143, 0.3817], ["Mg", 0.7782, 0.6205, 0.4197], ["O", 0.6919, 0.4346, 0.1843], ["Mg", 0.2901, 0.9511, 0.4497], ["Mg", 0.5383, 0.6405, 0.5415], ["Al", 0.5074, 0.9777, 0.8874], ["Al", 0.8041, 0.5362, 0.1619], ["O", 0.7764, 0.2771, 0.9891], ["O", 0.5735, 0.6624, 0.0766], ["Mg", 0.601, 0.4484, 0.3456], ["O", 0.4802, 0.9567, 0.4759], ["Al", 0.892, 0.7604, 0.1957], ["O", 0.1687, 0.8388, 0.3558], ["Al", 0.4674, 0.9048, 0.6183], ["Al", 0.427, 0.1611, 0.7505], ["Mg", 0.4831, 0.7056, 0.8077], ["Al", 0.709, 0.4779, 0.5859], ["O", 0.2704, 0.1635, 0.7299], ["O", 0.3619, 0.6207, 0.5415], ["O", 0.8882, 0.869, 0.3072], ["O", 0.6588, 0.7089, 0.8668], ["O", 0.4084, 0.447, 0.2928], ["Al", 0.6637, 0.5974, 0.9654], ["O", 0.4404, 0.3668, 0.0114], ["Mg", 0.7803, 0.3831, 0.8567], ["O", 0.9262, 0.4612, 0.213], ["Mg", 0.6495, 0.8254, 0.0301], ["Mg", 0.8472, 0.3154, 0.1527], ["Mg", 0.1983, 0.0087, 0.6948]]}, "run_times": ["r²SCAN and HSE06 on the channel in our DFT code, 2 runs (3 to 12 atoms): 8 to 30 s each on 16 vCPUs (AMD EPYC, Intel Xeon).", "melt, quench and vibrations of the glass with PET-MAD, 6 runs (129 atoms): 3,215 to 3,412 s each on 4 vCPUs (AMD EPYC).", "r²SCAN relaxation of the glass in our DFT code, 6 runs (129 atoms): 93 to 545 s each on 16 vCPUs (AMD EPYC, Intel Xeon).", "levels of the glass in our DFT code, once with HSE06 and twice with dielectric-dependent PBE0, 6 runs (129 atoms): 276 to 616 s each on 16 vCPUs (AMD EPYC, Intel Xeon).", "melt and quench of the film with PET-MAD, 16 runs (154 atoms): 995 to 3,412 s each on 4 vCPUs (AMD EPYC, Intel Xeon).", "relaxation of the sheet on the film with PET-MAD and D3, 16 runs (190 atoms): 307 to 845 s each on 4 vCPUs (AMD EPYC, Intel Xeon).", "r²SCAN+rVV10 relaxation of the stack in our DFT code, 16 runs (190 atoms): 71 to 178 s each on 16 vCPUs (AMD EPYC, Intel Xeon)."]}